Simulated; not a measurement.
{"formula": "AgCr2O6", "space_group": "P-1", "property": "Bader charges", "method": {"name": "r²SCAN+U (U = 1 eV on Cr), with Bader's analysis of the density", "program": "our DFT code", "known_error": "In our tests on over 100 crystals, our DFT code's and VASP's mean charges of an element differed by 0.01 e in the median, and by about 0.3 e at most, in perchlorates, where our DFT code's match a calculation with all the electrons."}, "notes": ["Sites are numbered by element in the order of the structure's list, and are given only where an element's atoms differ by 0.05 e or more.", "A Bader charge is not an oxidation state: in a salt it's usually smaller, and in an alloy it also counts how the atoms share the space.", "Our own script averages the atoms' charges, and gives any maximum of the density on a bond between two like atoms of a non-metal or metalloid to those atoms.", "The remaining notes are on the crystal's structure and ground state.", "r²SCAN+U can choose the wrong magnetic order, or give one to a crystal that really has none."], "caution": "The crystal's structure or ground state is in some doubt; see the notes after the results.", "values": {"mean_charges_e": {"Ag": 0.94, "Cr": 2.15, "O": -0.87}, "charges_of_unlike_sites_e": {"Cr1": 2.11, "Cr2": 2.19, "O1": -0.96, "O2": -0.81, "O3": -0.85, "O4": -0.79, "O5": -0.86, "O6": -0.97}, "mean_basin_volumes_Å3": {"Ag": 16.7, "Cr": 7.7, "O": 16.3}}, "structure": {"cell": {"a": 5.581, "b": 7.108, "c": 7.19, "alpha": 83.53, "beta": 76.65, "gamma": 76.24}, "sites": [["Ag", "2i", 0.2455, 0.0983, 0.4012], ["Cr", "2i", 0.2296, 0.1944, 0.8879], ["Cr", "2i", 0.2743, 0.6129, 0.2838], ["O", "2i", 0.0456, 0.628, 0.1578], ["O", "2i", 0.1739, 0.7743, 0.4407], ["O", "2i", 0.18, 0.0949, 0.1018], ["O", "2i", 0.325, 0.4013, 0.39], ["O", "2i", 0.3297, 0.0523, 0.7113], ["O", "2i", 0.4549, 0.3458, 0.8636]], "relaxed_in": "r²SCAN+U (U = 1 eV on Cr)", "starting_structure": "a calculated one from the Alexandria database"}, "ground_state": {"method": "r²SCAN+U", "program": "our DFT code", "energy_above_hull_meV_per_atom": 77, "magnetic_order": "ferromagnetic", "kind_of_order_is_decided_in_this_method": false}, "notes_on_the_results": {"notes": ["The basins leave out 3% of the cell, where the density is under 0.001 electrons per bohr³.", "The remaining notes are on the crystal's structure and ground state.", "The magnetic order is undecided, since the lowest states are too close to rank with confidence.", "The gap depends on the order: in r²SCAN+U and on the same k-points, another state, with opposed spins and no net moment, has a gap that is 0.11 eV wider.", "In our tests on oxides of tetravalent or pentavalent Cr, so narrow a gap in r²SCAN with a U was typically a quarter of HSE06's. So it may be several times too narrow, though the only one that we could set against measurement was too wide."]}, "run_times": {"this_property": ["Our DFT code, r²SCAN+U single point with Bader charges (18 atoms, 240 k-points, spin-polarised): 84 s on 16 vCPUs (AMD EPYC)."]}}